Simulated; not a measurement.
{"formula": "Li2AgSb", "space_group": "F-43m", "property": "infrared spectrum", "method": {"name": "r²SCAN, from the harmonic vibrations at Γ and the Born charges", "program": "dft", "known_error": "In our tests of r²SCAN on 200 measured infrared and Raman lines of 41 crystals, half of the frequencies were within 1.6% and nine in ten within 7%, soft ones worst, but no intensity was compared with a measurement."}, "notes": ["By symmetry, the optical modes are 3T2, seen in both Raman and infrared spectra.", "Only a few kinds of bond are examined in naming a mode's motion, so it may also stretch others.", "The lines are at their harmonic, transverse frequencies. Stability away from Γ wasn't calculated. Intensities are areas, averaged over directions and for a mole of the formula as it's written. A relative one has the largest as 100. Only the main shares of the kinetic energy are given.", "The values leave out spin–orbit coupling.", "The remaining notes are on the crystal's structure and ground state.", "With spin–orbit coupling a gap in r²SCAN is usually too narrow, so it needn't be nearer the real one than the gap without."], "caution": "The crystal's structure or ground state is in some doubt; see the notes after the results.", "structure": {"cell": {"a": 6.615}, "sites": [["Li", "4a", 0, 0, 0], ["Li", "4c", 0.25, 0.25, 0.25], ["Ag", "4b", 0.5, 0.5, 0.5], ["Sb", "4d", 0.75, 0.75, 0.75]], "relaxed_in": "r²SCAN", "starting_structure": "a measured one from the Crystallography Open Database"}, "values": {"infrared_active_lines": 3, "strongest_line_cm-1": 193, "its_intensity_km_per_mol": 1413, "total_intensity_km_per_mol": 1631, "highest_polar_longitudinal_frequency_cm-1": 305, "lines": [{"frequency_cm-1": 107, "symmetry": "T2", "relative_intensity": 13, "raman_active": true, "kinetic_energy": "Ag 54%, Sb 45%", "motion": "stretches Ag–Sb"}, {"frequency_cm-1": 193, "symmetry": "T2", "relative_intensity": 100, "raman_active": true, "kinetic_energy": "Li 95%", "motion": "stretches Li–Sb"}, {"frequency_cm-1": 304, "symmetry": "T2", "relative_intensity": 2, "raman_active": true, "kinetic_energy": "Li 99%", "motion": "stretches Li–Sb"}]}, "ground_state": {"method": "r²SCAN", "program": "dft", "energy_above_hull_meV_per_atom": 0, "magnetic_order": "none"}, "notes_on_the_results": {"notes": ["The Born charges, as means over directions and each element's atoms, are 1.24 for Li, 0.98 for Ag and −3.45 for Sb. A flat surface's strongest phonon polariton, at which the permittivity is −1, lies at 241 cm⁻¹.", "The remaining notes are on the crystal's structure and ground state.", "Learned potentials relaxed some other structures of this formula and put them higher, and DFT didn't calculate them, so one may still be lower.", "Without spin–orbit coupling, a narrow gap in r²SCAN of a compound of Sb, Te, Hg or Tl can be too wide as well as too narrow."]}, "run_times": {"this_property": ["r²SCAN DFPT Γ-point phonons, permittivity and Born charges with their ground state (4 atoms, 8×8×8 k-mesh, further k-points of its own for the field's response): 30 s on 4 vCPUs (AMD EPYC)."]}}